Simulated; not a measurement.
{"formula": "V2Si2O7", "space_group": "P-1", "property": "orbital make-up of the electronic states", "method": {"name": "r²SCAN+U (U = 1 eV on V), with Löwdin's projections of the states", "program": "our DFT code", "known_error": "In our tests on eleven compounds of Cr to Ni, VASP's U, which acts on other orbitals than our DFT code's, gave the d states 1 to 9 points more of the valence edge, in one made the lowest empty state another band's, and moved the d states' centre up by up to 0.4 eV and the anion's p down by up to 0.6 in the five where those were compared, while another choice of orbitals often changes a share by 10 to 60% of itself."}, "notes": ["Our DFT code projects the states on free atoms' orbitals, made orthogonal by Löwdin's method, and our own script averages over energy, so counts and shares are approximate.", "A shell's centre is the mean energy of the middle 80% of its filled states, over all its element's atoms, and its marks are the means around their 10% and 90% points. Its count includes its share of the bonds, so a formally empty shell has one too.", "What a shell has below the lowest energy that is counted, as in the 2s bands of N, O and F, is left out, so its count can be short.", "Energies are from the valence-band top, and states are counted down to −12 eV. A shell may have gaps between its marks, so its centre is a mean and needn't be a level. Weight in a distant band can pull a mark far out, and the centre too.", "The U lowers the filled states of the shell that it acts on and raises the empty ones, so these figures depend on its size.", "The shares of the highest filled and the lowest empty state are means over any states that are degenerate with them. Those within 0.3 eV can differ, since a flatter band nearby can outweigh that state.", "The rest of the states lies in shells that aren't named, such as most elements' outer s, or in no orbital, as between the atoms. Most metals' empty p shells aren't projected on, so their neighbours' counts and shares take in part of that weight.", "The remaining notes are on the crystal's structure and ground state.", "In our tests on oxides, the gap in r²SCAN with a U missed measured ones by 0.5 eV on average, and was about as often too wide as too narrow.", "r²SCAN+U can choose the wrong magnetic order, or give one to a crystal that really has none."], "caution": "The crystal's structure or ground state is in some doubt; see the notes after the results.", "structure": {"cell": {"a": 4.639, "b": 5.112, "c": 5.32, "alpha": 105.67, "beta": 96.41, "gamma": 97.98}, "sites": [["V", "2i", 0.4905, 0.3236, 0.6914], ["Si", "2i", 0.095, 0.7724, 0.7707], ["O", "1a", 0, 0, 0], ["O", "2i", 0.2252, 0.4027, 0.3922], ["O", "2i", 0.2888, 0.9319, 0.6031], ["O", "2i", 0.2901, 0.5921, 0.9131]], "relaxed_in": "r²SCAN+U (U = 1 eV on V)", "starting_structure": "a calculated one from the Alexandria database"}, "values": {"filled_shells": {"V 3d": {"electrons_per_atom": 3.1, "centre_eV": -2.18, "lower_mark_eV": -6.1, "upper_mark_eV": -0.2}, "Si 3p": {"electrons_per_atom": 0.9, "centre_eV": -6.21, "lower_mark_eV": -8.1, "upper_mark_eV": -3.9}, "O 2p": {"electrons_per_atom": 5.1, "centre_eV": -4.5, "lower_mark_eV": -7.5, "upper_mark_eV": -2.4}}, "shares_within_0.3_eV_of_the_valence_band_top_percent": {"V 3d": 77, "O 2p": 20, "Si 3p": 1, "the rest": 2}, "shares_within_0.3_eV_of_the_conduction_band_bottom_percent": {"V 3d": 84, "O 2p": 12, "Si 3p": 1, "the rest": 3}, "shares_of_the_highest_filled_state_percent": {"V 3d": 73, "O 2p": 24, "the rest": 3}, "shares_of_the_lowest_empty_state_percent": {"V 3d": 88, "O 2p": 9, "Si 3p": 1, "the rest": 3}}, "ground_state": {"method": "r²SCAN+U", "program": "our DFT code", "energy_above_hull_meV_per_atom": 44, "magnetic_order": "antiferromagnetic"}, "notes_on_the_results": {"notes": ["The remaining notes are on the crystal's structure and ground state.", "Learned potentials relaxed some other structures of this formula and put them higher, and DFT didn't calculate them, so one may still be lower.", "The electrons with a U may settle in several states, and this is the lowest that a search found in this cell."]}, "run_times": {"this_property": ["Our DFT code, r²SCAN+U single point with density of states (22 atoms, 90 k-points, 792-point k-mesh for the density of states, spin-polarised): 60 s on 16 vCPUs (AMD EPYC)."]}}